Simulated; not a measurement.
{"formula": "C11H15BO3", "space_group": "P-1", "property": "effective masses", "method": {"name": "r²SCAN+rVV10 without spin–orbit coupling or phonons, as the bare bands' conductivity masses, averaged over each edge's carriers at 300 K", "program": "The DFT code and BoltzTraP2 26.3.1"}, "notes": ["A carrier's mass is the harmonic mean over directions.", "The distance to the next band is the least at one k-point, among the states within 0.1 eV of the edge.", "Coordinates of k are in the reciprocal axes of the conventional cell.", "The remaining notes are on the crystal's structure and ground state.", "In a crystal of molecules, the gap in r²SCAN+rVV10 was typically 35 to 45% narrower than by G₀W₀ in our tests."], "values": {"electron_mass_mₑ": 4.0, "electron_masses_by_direction_mₑ": {"at 14° from the normal to the ab plane": 2.2, "at 23° from a": 4.2, "at 18° from b": 17}, "electron_density_of_states_mass_mₑ": 4.2, "effective_density_of_conduction_states_at_300_K_per_cm3": 2.2e+20, "conduction_bottom_at": "zone-boundary point k = (0, 0.5, 0)", "distance_to_the_next_conduction_band_eV": 0.54, "hole_mass_mₑ": 3.8, "hole_masses_by_direction_mₑ": {"at 2° from c": 2.0, "at 7° from the normal to the bc plane": 4.5, "at 2° from the normal to the ac plane": 13}, "hole_density_of_states_mass_mₑ": 3.7, "effective_density_of_valence_states_at_300_K_per_cm3": 1.8e+20, "valence_top_at": "zone-boundary point k = (0.5, 0.5, 0)", "distance_to_the_next_valence_band_eV": 0.3}, "structure": {"cell": {"a": 7.617, "b": 8.328, "c": 8.529, "alpha": 78.83, "beta": 69.42, "gamma": 79.79}, "sites": [["C", "2i", 0.0403, 0.3003, 0.1754], ["C", "2i", 0.078, 0.4515, 0.2249], ["C", "2i", 0.0785, 0.7409, 0.3356], ["C", "2i", 0.0912, 0.4467, 0.717], ["C", "2i", 0.095, 0.2991, 0.6597], ["C", "2i", 0.1719, 0.7055, 0.7362], ["C", "2i", 0.2479, 0.4935, 0.2215], ["C", "2i", 0.2474, 0.6399, 0.2778], ["C", "2i", 0.2533, 0.5241, 0.7225], ["C", "2i", 0.2567, 0.7985, 0.8227], ["C", "2i", 0.3074, 0.0981, 0.0959], ["H", "2i", 0.0737, 0.3119, 0.0376], ["H", "2i", 0.0809, 0.8553, 0.3776], ["H", "2i", 0.1873, 0.7693, 0.6079], ["H", "2i", 0.1775, 0.9208, 0.8378], ["H", "2i", 0.2091, 0.1154, 0.4064], ["H", "2i", 0.2711, 0.0765, -0.0108], ["H", "2i", 0.2504, 0.7337, 0.9487], ["H", "2i", 0.2939, 0.467, 0.8342], ["H", "2i", 0.3777, 0.6749, 0.2783], ["H", "2i", 0.3792, 0.4135, 0.1781], ["H", "2i", 0.3729, -0.0163, 0.1492], ["H", "2i", 0.38, 0.5095, 0.6125], ["H", "2i", 0.4077, 0.1898, 0.0505], ["H", "2i", 0.4034, 0.8158, 0.7491], ["H", "2i", 0.4694, 0.9128, 0.4032], ["B", "2i", 0.28, 0.1813, 0.5894], ["O", "2i", 0.142, 0.1496, 0.227], ["O", "2i", 0.2958, 0.0817, 0.4725], ["O", "2i", 0.4286, 0.1716, 0.6455]], "relaxed_in": "r²SCAN+rVV10", "starting_structure": "a measured one from the Crystallography Open Database"}, "ground_state": {"method": "r²SCAN+rVV10", "program": "dft", "energy_above_hull_meV_per_atom": 150, "magnetic_order": "none"}, "notes_on_the_results": {"notes": ["The remaining notes are on the crystal's structure and ground state.", "Its volume ends 9% smaller than in the measured structure from which it began. The calculation leaves out thermal and zero-point expansion."], "on_the_method": {"known_error": "We have no test on crystals of molecules or on bands as narrow as its electrons' and holes', whose masses depend strongly on the functional, and whose real carriers often hop as small polarons."}}, "run_times": {"this_property": ["r²SCAN+rVV10 single point with band energies, 4 runs (60 atoms, 3×3×3 k-mesh): from 14 s (bands at 61 k-points) to 40 s (bands at 320 k-points) on 16 vCPUs (AMD EPYC), summing to 1.8 min.", "BoltzTraP2, band interpolation and Boltzmann transport (60 atoms, 5 bands, 317 irreducible k-points): 3 s on 4 vCPUs (AMD EPYC).", "Together these used 29 vCPU-minutes."]}}